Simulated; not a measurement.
{"series": "Responses to fields and strains: ZrO2 with 1 X on cation sites and 1 anion vacancy, in a cell of 32 formula units, as a (111) film at -2% strain", "what_changes": "the element X", "about": "These values are gathered from the members' own records, and the series may have further members that aren't given here. A pair of members is compared in the methods that have both. The methods disagree on it if two put it in opposite orders, each by more than any stated margin, and it's otherwise too close to tell if one is within that margin. Signs are counted likewise. A percentage is null where the mean size is within the margin. Agreement between methods doesn't show that they're right.", "quantities": [{"quantity": "the polar phase's static permittivity normal to the film", "methods_and_checks": ["DFT, for one domain at 0 K, from structures that the learned potential PET-MAD proposed. Each functional has its own relaxations. Against measurements, the static permittivity of stress-free cells in r²SCAN+rVV10 had errors of −31 to +145% (8 values) in HfO2 and its alloys and −11 to +27% (6 values) in ZrO2 and its alloys."], "members": [{"member": "Sr", "r²SCAN+rVV10": 25.8, "r²SCAN": 26.8, "PBEsol": 27.3, "LDA": 25.4}, {"member": "Mg", "r²SCAN+rVV10": 25.5, "r²SCAN": 26.4, "PBEsol": 26.9, "LDA": 25.1}, {"member": "Ca", "r²SCAN+rVV10": 26.0, "r²SCAN": 26.9, "PBEsol": 27.4, "LDA": 25.6}, {"member": "Ba", "r²SCAN+rVV10": 25.6, "r²SCAN": 26.6, "PBEsol": 27.0, "LDA": 25.1}, {"member": "Be", "r²SCAN+rVV10": 25.4, "r²SCAN": 26.4, "PBEsol": 26.9, "LDA": 25.1}, {"member": "Zn", "r²SCAN+rVV10": 25.6, "r²SCAN": 26.4, "PBEsol": 26.9, "LDA": 25.2}], "agreement": {"margin": 0.3, "all methods": {"on_each_member's_sign": {"agree": 6, "disagree": 0}, "on_each_pair's_order": {"agree": 3, "disagree": 0, "too_close_to_tell": 12}}, "r²SCAN against r²SCAN+rVV10": {"on_each_member's_sign": {"agree": 6, "disagree": 0}, "on_each_pair's_order": {"agree": 4, "disagree": 0, "too_close_to_tell": 11}, "mean_difference": 0.933, "mean_absolute_difference_as_percent_of_the_mean_size": 3.6, "mean_absolute_difference_in_changes_between_members_as_percent_of_their_mean_size": null}, "PBEsol against r²SCAN+rVV10": {"on_each_member's_sign": {"agree": 6, "disagree": 0}, "on_each_pair's_order": {"agree": 5, "disagree": 0, "too_close_to_tell": 10}, "mean_difference": 1.42, "mean_absolute_difference_as_percent_of_the_mean_size": 5.5, "mean_absolute_difference_in_changes_between_members_as_percent_of_their_mean_size": null}, "LDA against r²SCAN+rVV10": {"on_each_member's_sign": {"agree": 6, "disagree": 0}, "on_each_pair's_order": {"agree": 4, "disagree": 0, "too_close_to_tell": 11}, "mean_difference": -0.4, "mean_absolute_difference_as_percent_of_the_mean_size": 1.6, "mean_absolute_difference_in_changes_between_members_as_percent_of_their_mean_size": null}}}, {"quantity": "the polar phase's e33, in C/m²", "methods_and_checks": ["DFT, for one domain at 0 K, from structures that the learned potential PET-MAD proposed. Each functional has its own relaxations. Signs are for an axis along the polarisation, as counted from the fluorite structure. This quantity wasn't checked against measurements in HfO2 or ZrO2."], "members": [{"member": "Sr", "r²SCAN+rVV10": -2.3, "r²SCAN": -1.97, "PBEsol": -2.17, "LDA": -2.64}, {"member": "Mg", "r²SCAN+rVV10": -2.06, "r²SCAN": -1.8, "PBEsol": -1.94, "LDA": -2.32}, {"member": "Ca", "r²SCAN+rVV10": -2.13, "r²SCAN": -1.81, "PBEsol": -1.98, "LDA": -2.41}, {"member": "Ba", "r²SCAN+rVV10": -2.35, "r²SCAN": -2.01, "PBEsol": -2.26, "LDA": -2.72}, {"member": "Be", "r²SCAN": -2.18, "PBEsol": -2.33, "LDA": -2.66}, {"member": "Zn", "r²SCAN+rVV10": -2.2, "r²SCAN": -1.88, "PBEsol": -2.07, "LDA": -2.52}]}, {"quantity": "the polar phase's d33 with its plane clamped, in pm/V", "methods_and_checks": ["DFT, for one domain at 0 K, from structures that the learned potential PET-MAD proposed. Each functional has its own relaxations. Signs are for an axis along the polarisation, as counted from the fluorite structure. This quantity wasn't checked against measurements in HfO2 or ZrO2."], "members": [{"member": "Sr", "r²SCAN+rVV10": -4.67, "r²SCAN": -5.05, "PBEsol": -4.75, "LDA": -4.5}, {"member": "Mg", "r²SCAN+rVV10": -3.71, "r²SCAN": -4.09, "PBEsol": -3.66, "LDA": -3.3}, {"member": "Ca", "r²SCAN+rVV10": -4.39, "r²SCAN": -4.68, "PBEsol": -4.31, "LDA": -4.04}, {"member": "Ba", "r²SCAN+rVV10": -4.3, "r²SCAN": -4.72, "PBEsol": -4.43, "LDA": -4.1}, {"member": "Be", "r²SCAN": -3.71, "PBEsol": -3.45, "LDA": -3.21}, {"member": "Zn", "r²SCAN+rVV10": -4.08, "r²SCAN": -4.33, "PBEsol": -3.99, "LDA": -3.73}]}, {"quantity": "the tetragonal phase's static permittivity normal to the film, with its fourfold axis at about 55° to the film's normal", "methods_and_checks": ["DFT, for one domain at 0 K, from structures that the learned potential PET-MAD proposed. Each functional has its own relaxations. Against measurements, the static permittivity of stress-free cells in r²SCAN+rVV10 had errors of −31 to +145% (8 values) in HfO2 and its alloys and −11 to +27% (6 values) in ZrO2 and its alloys."], "members": [{"member": "Sr", "note": "In r²SCAN and PBEsol the tetragonal cell has distorted with the cell's own period, and only 52 to 55% of the Hf and Zr that could have eight bonds keep them. That can halve its permittivity. The other methods are in a less distorted form.", "r²SCAN+rVV10": 52.0, "r²SCAN": 38.6, "PBEsol": 39.2, "LDA": 56.1}, {"member": "Mg", "r²SCAN+rVV10": 66.4, "r²SCAN": 73.8, "PBEsol": 72.0, "LDA": 48.6}, {"member": "Ca", "note": "In r²SCAN the tetragonal cell has distorted with the cell's own period, and only 7% of the Hf and Zr that could have eight bonds keep them. That can halve its permittivity. The other methods are in a less distorted form.", "r²SCAN+rVV10": 58.3, "r²SCAN": 17.7, "PBEsol": 62.6, "LDA": 47.2}, {"member": "Ba", "note": "In r²SCAN+rVV10, r²SCAN and PBEsol the tetragonal cell has distorted with the cell's own period, and only 37 to 63% of the Hf and Zr that could have eight bonds keep them. That can halve its permittivity. The other methods are in a less distorted form.", "r²SCAN+rVV10": 40.0, "r²SCAN": 40.2, "PBEsol": 40.6, "LDA": 45.1}, {"member": "Be", "note": "In r²SCAN the tetragonal cell has distorted with the cell's own period, and only 70% of the Hf and Zr that could have eight bonds keep them. That can halve its permittivity. The other methods are in a less distorted form. The tetragonal phase's ions don't respond linearly to fields of ±1 MV/cm in r²SCAN+rVV10, so its linear values may hold only for much smaller ones.", "r²SCAN+rVV10": 50.4, "r²SCAN": 55.6, "PBEsol": 52.2, "LDA": 41.0}, {"member": "Zn", "r²SCAN+rVV10": 57.5, "r²SCAN": 59.1, "PBEsol": 59.9, "LDA": 47.5}], "agreement": {"margin": 0.5, "all methods": {"on_each_member's_sign": {"agree": 6, "disagree": 0}, "on_each_pair's_order": {"agree": 6, "disagree": 9}}, "r²SCAN against r²SCAN+rVV10": {"on_each_member's_sign": {"agree": 6, "disagree": 0}, "on_each_pair's_order": {"agree": 9, "disagree": 6}, "mean_difference": -6.6, "mean_absolute_difference_as_percent_of_the_mean_size": 21.1, "mean_absolute_difference_in_changes_between_members_as_percent_of_their_mean_size": 184.4}, "PBEsol against r²SCAN+rVV10": {"on_each_member's_sign": {"agree": 6, "disagree": 0}, "on_each_pair's_order": {"agree": 13, "disagree": 2}, "mean_difference": 0.317, "mean_absolute_difference_as_percent_of_the_mean_size": 8.5, "mean_absolute_difference_in_changes_between_members_as_percent_of_their_mean_size": 64.3}, "LDA against r²SCAN+rVV10": {"on_each_member's_sign": {"agree": 6, "disagree": 0}, "on_each_pair's_order": {"agree": 10, "disagree": 4, "too_close_to_tell": 1}, "mean_difference": -6.52, "mean_absolute_difference_as_percent_of_the_mean_size": 17.7, "mean_absolute_difference_in_changes_between_members_as_percent_of_their_mean_size": 99.7}}}]}